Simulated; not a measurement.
{"formula": "Eu2GeB2O8", "space_group": "Pbcn", "property": "band gap and magnetic moments under pressure", "method": {"name": "r²SCAN, from cells of slightly less and more volume with the shape and atoms relaxed, at 0 K", "program": "dft", "known_error": "In our tests of r²SCAN on nine mostly stiff crystals without moments, the gap's dE/d ln V was on average 1.0 eV from the measured one and its dE/dP 7 meV per GPa, though a soft crystal's error per GPa can be many times that, and those tests say nothing of a magnet's slopes."}, "notes": ["The remaining notes are on the crystal's structure and ground state.", "r²SCAN puts Eu's filled 4f levels too high, which narrows the gap of a compound of divalent Eu or closes it, and its volume can be 5% too small. It also binds trivalent Eu too weakly, by about 0.6 eV for each Eu atom beyond its usual error, in our test against measurement.", "Beside the open 4f shell of trivalent Ce, Eu or Yb, the gap in r²SCAN usually opens at the 4f levels, and was 4 to 8 times too narrow in our tests on five oxides.", "r²SCAN can choose the wrong magnetic order, or give one to a crystal that really has none."], "caution": "Some of these results are doubtful; see the notes after them.", "structure": {"cell": {"a": 13.538, "b": 4.449, "c": 9.417}, "sites": [["Eu", "8d", 0.1405, 0.036, 0.0273], ["Ge", "4c", 0, 0.5769, 0.25], ["B", "8d", 0.2007, 0.4681, 0.2954], ["O", "8d", 0.0049, 0.2036, 0.9012], ["O", "8d", 0.1064, 0.3457, 0.2339], ["O", "8d", 0.1938, 0.4624, 0.4481], ["O", "8d", 0.2172, 0.2221, 0.74]], "relaxed_in": "r²SCAN", "starting_structure": "a measured one from the Crystallography Open Database"}, "values": {"gap_slope_with_pressure_meV_per_GPa": 7.5, "gap_slope_with_log_volume_eV": -0.96, "least_direct_gap_slope_with_log_volume_eV": -0.96, "log_moment_slope_with_log_volume": 0.2, "hydrostatic_bulk_modulus_GPa": 128}, "ground_state": {"method": "r²SCAN", "program": "dft", "energy_above_hull_meV_per_atom": 9, "band_gap_eV": 0.3, "magnetic_order": "ferromagnetic"}, "notes_on_the_results": {"notes": ["With 1% less and more volume (steps of 0.01 in ln V), and the shape and atoms relaxed, in the same magnetic order, the pressure changes by +1.31 and −1.26 GPa, which is a bulk modulus of 128 GPa. Each 1% of volume changes a by 0.17%, b by 0.31% and c by 0.51%.", "The r²SCAN gap changes by +10 meV when squeezed and by −9 meV when stretched, so dE/d ln V is −0.96 eV and dE/dP is 7.5 meV per GPa.", "The gap stays direct, so the least direct gap has nearly the same slope.", "The integral of the spin density's size, which is 0.97 μB per atom, changes by −0.19% when squeezed and by +0.20% when stretched, so d ln m/d ln V is 0.20. The net moment doesn't change.", "A slope of under 1 eV in the volume is within the method's error, so even its sign is unsure.", "The remaining notes are on the crystal's structure and ground state.", "Its Eu has a moment of about 6 μB, which marks it as trivalent, or nearly so. The real trivalent ion has no moment in its ground state, since its orbital moment, which is left out here, cancels its spin. r²SCAN also puts its one empty majority-spin 4f level at or just above the Fermi level, which closes any real gap or makes it far too narrow."]}, "run_times": {"this_property": ["r²SCAN relaxation in a fixed cell, 6 runs (52 atoms, 72 k-points, spin-polarised): from 54 s (2 steps) to 6.0 min (6 steps) on 16 vCPUs, summing to 15 min.", "r²SCAN single point with band energies, 3 runs (52 atoms, 72 k-points, bands at 24 k-points, spin-polarised): 68 to 86 s each on 16 vCPUs (Intel Xeon), summing to 4.0 min.", "Together these used 5.0 vCPU-hours."]}}